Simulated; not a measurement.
{"formula": "Mo3Si", "space_group": "Pm-3n", "property": "the elastic constants, and the bulk, shear and Young's moduli", "method": {"name": "small strains, starting from the crystal as relaxed in r²SCAN+rVV10", "program": "our DFT code", "run_in": "r²SCAN+rVV10", "as_run": ["Our DFT code strained the relaxed crystal, in r²SCAN+rVV10."], "in_general": "The cell is strained slightly along each independent direction, its atoms are relaxed, and the elastic constants are read from the stresses, in the ground state's own method and magnetic order. The moduli are Hill's means for a dense polycrystal at 0 K. They say how a perfect crystal gives at first, and nothing of when it yields or breaks. Our DFT code, VASP or ABINIT gives the forces and stresses, and our own scripts fit the constants to them. Outside our DFT code they also relax the atoms, and they correct VASP's stress for its cutoff."}, "notes": ["Our DFT code strained the relaxed crystal, in r²SCAN+rVV10."], "values": {"bulk_modulus_in_GPa": 270, "shear_modulus_in_GPa": 143, "Young's_modulus_in_GPa": 365}, "structure": {"cell": {"a": 4.875}, "sites": [["Mo", "6c", 0.25, 0, 0.5], ["Si", "2a", 0, 0, 0]], "relaxed_in": "r²SCAN+rVV10", "starting_structure": "a measured one from the Crystallography Open Database"}, "notes_on_the_results": {"notes": ["Elastic constants in GPa (atoms relaxed under strains of about 2%): C₁₁ = 509, C₁₂ = 151, C₄₄ = 123.", "A polycrystal, by Hill's mean: bulk modulus 270 GPa, shear modulus 143 GPa, Young's modulus 365 GPa, Poisson's ratio 0.27."]}, "run_times": {"this_calculation": ["Our DFT code, r²SCAN+rVV10 relaxation in a fixed cell for the elastic constants, 2 runs (8 atoms, 14×14×14 k-mesh, 4 steps): 70 to 73 s each on 16 vCPUs (AMD EPYC)."]}}